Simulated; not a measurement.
{"formula": "Ca3AgAl3Si2", "space_group": "P-62m", "property": "orbital make-up of the electronic states", "method": {"name": "r²SCAN, with Löwdin's projections of the states", "program": "our DFT code", "known_error": "In our tests on 61 crystals, our DFT code and VASP agreed within 0.05 eV on a centre and 1 point on a share nine times in ten, but another choice of orbitals often changes a share by 10 to 60% of itself, and typically moves a centre by 0.1 eV, or by 0.3 for an early metal's d and 0.7 for a metal's p."}, "notes": ["Our DFT code projects the states on free atoms' orbitals, made orthogonal by Löwdin's method, and our own script averages over energy, so counts and shares are approximate.", "A shell's centre is the mean energy of the middle 80% of its filled states, over all its element's atoms, and its marks are the means around their 10% and 90% points. Its count includes its share of the bonds, so a formally empty shell has one too.", "Energies are from the Fermi level, and states are counted down to −12 eV, or −17 for Al 3p and Si 3p. A shell may have gaps between its marks, so its centre is a mean and needn't be a level. Weight in a distant band can pull a mark far out, and the centre too.", "Densities of states are of both spins, and are converged to about 5%, except beside narrow peaks and in dips. Those at the Fermi level are averaged over about 0.1 eV, so beside a steep edge they take in its tail.", "The rest of the states lies in shells that aren't named, such as most elements' outer s, or in no orbital, as between the atoms. Most metals' empty p shells aren't projected on, so their neighbours' counts and shares take in part of that weight.", "The empty d shell of Ca is projected on for the shares, and not for the counts.", "The d shell of Ca is wide enough to take in part of the neighbours' states, so its weight at the Fermi level can be too high."], "structure": {"cell": {"a": 6.936, "c": 4.45}, "sites": [["Ca", "3f", 0.4284, 0, 0], ["Ag", "1a", 0, 0, 0], ["Al", "3g", 0.7572, 0, 0.5], ["Si", "2d", "1/3", "2/3", 0.5]], "relaxed_in": "r²SCAN", "starting_structure": "a calculated one from the Alexandria database"}, "values": {"filled_shells": {"Ag 4d": {"electrons_per_atom": 9.7, "centre_eV": -5.8, "lower_mark_eV": -6.3, "upper_mark_eV": -5.1}, "Al 3p": {"electrons_per_atom": 2.5, "centre_eV": -3.21, "lower_mark_eV": -7.6, "upper_mark_eV": -0.9}, "Si 3p": {"electrons_per_atom": 3.6, "centre_eV": -2.53, "lower_mark_eV": -5.2, "upper_mark_eV": -1.0}}, "states_at_the_fermi_level_per_eV_per_atom": 0.19, "mean_states_per_eV_per_atom_in_ranges_from_the_fermi_level": {"−1.5 to 0 eV": 0.35, "−0.3 to 0 eV": 0.12, "0 to 0.3 eV": 0.23, "0 to 1.5 eV": 0.35}, "shares_at_the_fermi_level_percent": {"Al 3p": 30, "Ca 3d": 22, "Si 3p": 18, "Ag 4d": 4, "the rest": 27}, "states_at_the_fermi_level_per_eV_per_atom_of_its_element": {"Ca 3d": 0.12, "Ag 4d": 0.069, "Al 3p": 0.17, "Si 3p": 0.15}}, "ground_state": {"method": "r²SCAN", "program": "our DFT code", "energy_above_hull_meV_per_atom": 0, "magnetic_order": "none"}, "notes_on_the_results": {"notes": ["Within 1.5 eV of the Fermi level the density of states, per eV and atom and averaged over about 0.1 eV, is highest (0.62) at −0.95 eV. Within 1.5 eV of the Fermi level it is lowest (0.11) at −0.25 eV."]}, "run_times": {"this_property": ["Our DFT code, r²SCAN single point with density of states, 2 runs (9 atoms, 288 k-points, 1,815-point k-mesh for the density of states): 11 to 16 s each on 16 vCPUs (AMD EPYC).", "Of these, the runs added for the analysis of the shells (methods run: r²SCAN) used 2.9 vCPU-minutes.", "Of these, the runs added for the analysis of the Fermi level (methods run: r²SCAN) used 4.3 vCPU-minutes.", "A calculation may also rest on runs that weren't added for it."]}}